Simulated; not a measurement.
{"formula": "HfO2", "space_group": "Pca2_1", "property": "a dopant's or impurity's charge states, levels and formation energy", "of": {"defect": "Er on Hf's site"}, "series": ["Guests on Hf's site in HfO2 (Pca2_1)", "Er on Hf's site in different crystals"], "results": {"r²SCAN": {"method": {"name": "r²SCAN supercell at one k-point, searched from several starting structures in PBEsol, corrected for its size, and set against HSE06's band edges, with the energies of the states that are stable or nearly so from a larger supercell of 192 atoms, with the 4f electrons of Er held in the core, as many as Er³⁺ has", "program": "VASP 6.6.1 for the supercells and the alignment of the band edges, and our DFT code for the host's permittivities, gap in HSE06 and competing phases, with our own scripts for the search, the relaxations and the size correction", "known_error": "As it's run here, 23 levels of single acceptors were 0.20 eV from measured ones on average, or 48% of their mean depth, and mostly too deep. It gave no value for 1 more, which may be the harder ones. The tests of the method as it's run here weren't blind: the calculation, and our rules for which values count, were refined after results on those cases had been seen, though nothing was fitted to them. With earlier builds and no larger supercell, a blind test missed our pass mark on 15 acceptors, whose depths were 0.20 eV from measured ones on average (75% of the mean depth), and mostly too large. Any level at which the 4f shell of Er gains or loses an electron is missing, and so is any charge that needs one. Localised holes have come out as much as 0.8 eV too deep, which for Zn in Ga₂O₃ was 108% of the measured depth. Formation energies were checked only for 8 interstitial 3d metals in Si, and were 0.43 eV (16%) from measured ones on average, and mostly too low.", "formation_energies": "They are VASP's, all raised by 0.24 eV, which is our DFT code's difference from it on single points at a charge of −1, each with its own elements. That is because VASP's PAW files here are lighter."}, "values": {"host_band_gap_in_HSE06_eV": 6.08, "stable_charges": [1, 0, -1], "transition_levels": [{"charges": "+1/0", "above_valence_band_eV": null, "below_conduction_band_eV": null}, {"charges": "0/-1", "rests_on": "the carrier's orbital in the distorted cell without it, which avoids self-interaction", "above_valence_band_eV": 0.81, "below_conduction_band_eV": 5.28, "kind": "hole localised at the defect"}], "formation_energy_with_fermi_level_at_valence_band_top_eV": {"+1": 1.4, "0": 1.82, "-1": 2.63}, "formation_energy_with_fermi_level_in_mid_gap_eV": -0.41, "growth_for_these_energies": {"favours_the_defect": "most", "chemical_potentials_from_elements_at_0_K_eV": {"Er": -8.14, "Hf": -9.15}, "in_equilibrium_with": ["O₂ gas at 1000 K and 1 bar", "solid Er₄Hf₃O₁₂ (structure by analogy)"]}, "unpaired_electrons_outside_4f_shells": {"+1": 0, "0": 1, "-1": 0}, "capture_of_a_carrier": {"charge_before": 0, "captures": "electron", "zero_phonon_line_eV": 5.28, "relaxation_energy_eV": 1.09, "mean_phonon_energy_meV": 51, "huang_rhys_factor": 21.2, "classical_barrier_to_nonradiative_capture_eV": 4.05, "emission_peak_if_radiative_eV": 4.19, "emission_width_at_300_K_eV": 0.64}, "further_charges_may_be_stable": true}, "bader_charges": {"method": "Bader's partition of r²SCAN's density in our DFT code, on VASP's structures and spins, in units of e. They are usually much smaller than formal charges.", "by_the_cell's_charge": {"+1": {"guest": 2.19, "atom_that_it_replaces": 2.74, "nearest_neighbours": [{"element": "O", "count": 7, "mean_charge": -1.19, "in_the_perfect_crystal": -1.37}]}, "−1": {"guest": 2.21, "atom_that_it_replaces": 2.74, "nearest_neighbours": [{"element": "O", "count": 7, "mean_charge": -1.37, "in_the_perfect_crystal": -1.37}]}}}, "second_code": {"method": "Our DFT code repeated the stable states in r²SCAN as single points on VASP's structures and spins, with its own PAW files and its own energies of the elements. It then searched each for a lower electronic state, with the spin free and the atoms held. The structures, the band edges, any change in a larger supercell and any hydrogen-like estimate are taken from the first calculation, so those aren't checked. For a localised carrier only the closed shell at its structure was repeated, since its energy is taken from that.", "levels_above_valence_band": {"(0/−1)": {"VASP_eV": 0.81, "dft_eV": 0.8, "difference_as_percent_of_the_gap": -0.1}}, "formation_energy_from_the_elements_in_mid_gap": {"VASP_eV": 0.35, "dft_eV": 0.59, "difference_as_percent": 68.8}, "search_by_charge": {"+1": "It found no state more than 0.05 eV lower.", "−1": "It found no state more than 0.05 eV lower."}}}, "HSE06": {"method": {"name": "HSE06 supercell at one k-point, with the atoms relaxed from where r²SCAN left them after a search in PBEsol, and corrected for its size, with r²SCAN's changes of energy in a larger supercell of 192 atoms, with the 4f electrons of Er held in the core, as many as Er³⁺ has", "program": "Our DFT code, after the semilocal runs in VASP 6.6.1, with our own scripts for the search, the relaxations and the size correction", "known_error": "As it's run here, 22 levels of single acceptors were 0.12 eV from measured ones on average, or 29% of their mean depth. It gave no value for 2 more, which may be the harder ones. The tests of the method as it's run here weren't blind: the calculation, and our rules for which values count, were refined after results on those cases had been seen, though nothing was fitted to them. Any level at which the 4f shell of Er gains or loses an electron is missing, and so is any charge that needs one. It usually binds a localised hole less deeply than the study in r²SCAN does."}, "values": {"host_band_gap_eV": 6.09, "stable_charges": [1, -1], "transition_levels": [{"charges": "+1/-1", "above_valence_band_eV": 0.75, "below_conduction_band_eV": 5.34}], "further_charges_may_be_stable": true}}, "DD-RSH-CAM": {"method": {"name": "DD-RSH-CAM supercell at one k-point, with the atoms relaxed from where r²SCAN left them after a search in PBEsol, and corrected for its size, with r²SCAN's changes of energy in a larger supercell of 192 atoms, with the 4f electrons of Er held in the core, as many as Er³⁺ has", "program": "Our DFT code, after the semilocal runs in VASP 6.6.1, with our own scripts for the search, the relaxations and the size correction", "known_error": "As it's run here, 20 levels of single acceptors were 0.53 eV from measured ones on average, or 122% of their mean depth, and mostly too deep. We count that as a miss. It gave no value for 4 more, which may be the harder ones. The tests of the method as it's run here weren't blind: the calculation, and our rules for which values count, were refined after results on those cases had been seen, though nothing was fitted to them. Any level at which the 4f shell of Er gains or loses an electron is missing, and so is any charge that needs one. Localised holes have come out over 1 eV too deep, which for Li in MgO is over 150% of the measured depth."}, "values": {"host_band_gap_eV": 7.12, "stable_charges": [1, -1], "further_charges_may_be_stable": true, "transition_levels": [{"charges": "+1/-1", "above_valence_band_eV": 1.45, "below_conduction_band_eV": 5.67}]}}}, "formation_energy_from_the_elements_in_mid_gap": {"about": "The guest comes from its element at 0 K, and any atom that it replaces returns to its own, so no compound limits their chemical potentials. The Fermi level is in the middle of HSE06's gap, and each method has its own lowest charge there. The elements have r²SCAN's structures and magnetic orders in each method, but for weak moments and moves worth under 0.05 eV, and any change that r²SCAN found in a larger supercell is added in each. Unless it's noted otherwise, the r²SCAN and rev-vdW-DF2 values are VASP's, shifted by our DFT code's difference from it on single points in r²SCAN. The HSE06 value comes from the same code and supercells as its levels, with no dispersion forces. The rev-vdW-DF2 value comes from single points in VASP on r²SCAN's structures and spins, at each charge within 0.5 eV of the lowest in r²SCAN. HSE06's and rev-vdW-DF2's formation energies haven't been checked against measurements. HSE06's value rests on elemental Hf, and a hybrid is poorly suited to a metal with partly filled d bands. The shift of VASP's values is 0.24 eV upwards. The 4f electrons of Er are held in the core, in the metal too, which may move all these values alike by some tenths of an eV.", "r²SCAN": {"program": "VASP, shifted towards our DFT code", "charge": -1, "energy_eV": 0.59}, "HSE06": {"program": "our DFT code", "charge": -1, "energy_eV": 0.72, "by_charge_with_fermi_level_at_valence_band_top_eV": {"+1": 2.26, "−1": 3.76}}, "rev-vdW-DF2": {"program": "VASP, shifted towards our DFT code", "charge": -1, "energy_eV": 0.56}, "agreement": {"on_the_sign": "they agree", "spread_eV": 0.16, "spread_as_percent_of_the_mean_size": 26}}, "explaining_quantities": {"about": "These are for the first supercell, and the charges that came out stable, except those whose energy is only an estimate. Each functional relaxes from the last one's structure, and stops once it's predicted to gain under 8 meV more (16 in r²SCAN, after its first step), so distances may be a few hundredths of an Å off its own minimum, or still the last one's. One k-point can split bonds that should be equal, by as much as 6% for a soft centre in a narrow gap, and so a splitting of that size doesn't show a real distortion. A guest's move off its site may be false too. Orbitals are Kohn–Sham ones at the supercell's one k-point, which misses the band edges, and count from that functional's own valence-band top with no correction for the cell's charge, so they aren't transition levels. The nearest atoms needn't all be bonded.", "host_band_edges_on_r²SCAN's_structure_with_the_mean_potentials_aligned": {"r²SCAN": {"valence_band_top_eV": 0.0, "conduction_band_bottom_eV": 4.9}, "HSE06": {"valence_band_top_eV": -0.73, "conduction_band_bottom_eV": 5.36}}, "host_static_permittivity_in_r²SCAN_principal_values": [19.2, 22.0, 23.7], "r²SCAN": {"moments_and_shares": "within VASP's atomic spheres", "nearest_atoms_of_the_replaced_atom_Å": {"O": [2.03, 2.13, 2.13, 2.14, 2.23, 2.26]}, "by_charge": {"+1": {"no_atom_moved_in_this_functional": true, "nearest_atoms_Å": {"O": [2.09, 2.12, 2.19, 2.24, 2.27, 2.29, 2.34]}, "guest_off_its_site_Å": 0.25, "largest_move_of_a_host_atom_Å": 0.91, "the_cell's_moment_μB": 0, "highest_filled_orbital": {"eV": -0.07, "percent_on_the_guest": 0}, "lowest_empty_orbital": {"eV": 3.41, "percent_on_the_guest": 1}}, "0": {"nearest_atoms_Å": {"O": [2.14, 2.21, 2.24, 2.25, 2.3, 2.33, 2.34]}, "guest_off_its_site_Å": 0.06, "largest_move_of_a_host_atom_Å": 0.19, "percent_of_the_trapped_carrier_on_the_guest": 2}, "-1": {"no_atom_moved_in_this_functional": true, "nearest_atoms_Å": {"O": [2.14, 2.2, 2.25, 2.25, 2.27, 2.32, 2.34]}, "guest_off_its_site_Å": 0.04, "largest_move_of_a_host_atom_Å": 0.14, "the_cell's_moment_μB": 0, "highest_filled_orbital": {"eV": -0.06, "percent_on_the_guest": 1}, "lowest_empty_orbital": {"eV": 5.01, "percent_on_the_guest": 0}}}}, "HSE06": {"moments_and_shares": "Hirshfeld's and Voronoi's, in our DFT code", "nearest_atoms_of_the_replaced_atom_Å": {"O": [2.03, 2.13, 2.13, 2.14, 2.23, 2.25]}, "by_charge": {"+1": {"nearest_atoms_Å": {"O": [2.13, 2.21, 2.27, 2.28, 2.29, 2.35]}, "guest_off_its_site_Å": 0.25, "largest_move_of_a_host_atom_Å": 0.95, "the_cell's_moment_μB": 0, "highest_filled_orbital": {"eV": -0.06, "percent_on_the_guest": 0}, "lowest_empty_orbital": {"eV": 5.34, "percent_on_the_guest": 1}}, "-1": {"nearest_atoms_Å": {"O": [2.15, 2.22, 2.27, 2.27, 2.28, 2.34, 2.34]}, "guest_off_its_site_Å": 0.04, "largest_move_of_a_host_atom_Å": 0.15, "the_cell's_moment_μB": 0, "highest_filled_orbital": {"eV": -0.07, "percent_on_the_guest": 0}, "lowest_empty_orbital": {"eV": 6.19, "percent_on_the_guest": 0}}}}, "DD-RSH-CAM": {"moments_and_shares": "Hirshfeld's and Voronoi's, in our DFT code", "nearest_atoms_of_the_replaced_atom_Å": {"O": [2.03, 2.12, 2.13, 2.14, 2.23, 2.27]}, "by_charge": {"+1": {"nearest_atoms_Å": {"O": [2.1, 2.12, 2.2, 2.27, 2.27, 2.3, 2.36]}, "guest_off_its_site_Å": 0.25, "largest_move_of_a_host_atom_Å": 0.99, "the_cell's_moment_μB": 0, "highest_filled_orbital": {"eV": -0.07, "percent_on_the_guest": 0}, "lowest_empty_orbital": {"eV": 6.69, "percent_on_the_guest": 1}}, "-1": {"nearest_atoms_Å": {"O": [2.15, 2.22, 2.26, 2.27, 2.29, 2.34, 2.35]}, "guest_off_its_site_Å": 0.05, "largest_move_of_a_host_atom_Å": 0.16, "the_cell's_moment_μB": 0, "highest_filled_orbital": {"eV": -0.06, "percent_on_the_guest": 0}, "lowest_empty_orbital": {"eV": 7.23, "percent_on_the_guest": 0}}}}}, "structure": {"host": {"relaxed_in": "r²SCAN", "relaxed_by": "our DFT code", "cell": {"a": 5.246, "b": 5.03, "c": 5.059}, "sites": [["Hf", "4a", 0.0325, 0.2329, 0], ["O", "4a", 0.1329, 0.4299, 0.3604], ["O", "4a", 0.2322, 0.9611, 0.75]], "starting_structure": "a calculated one from the Materials Project"}, "defect_in_r²SCAN": {"supercell_vectors_Å": [[10.492, 0.0, 0.0], [5.246, -10.06, 0.0], [5.246, 0.0, -10.118]], "the_16_nearest_atoms_from_the_guest_by_charge_Å": {"+1": [["O", -1.41, -0.93, 1.23], ["O", 0.1, 1.85, -1.02], ["O", 1.37, -1.24, 1.18], ["O", 1.2, -1.2, -1.46], ["O", 0.65, 1.17, 1.83], ["O", -1.58, -0.83, -1.44], ["O", 1.56, 1.43, -0.98], ["O", -1.91, 1.78, 1.48], ["O", -0.76, -3.09, -0.84], ["Hf", -0.27, -2.2, 2.44], ["Hf", -2.58, -2.17, -0.13], ["Hf", 2.36, 0.19, 2.41], ["Hf", -0.26, -2.14, -2.67], ["Hf", 2.71, -2.15, -0.16], ["Hf", 2.36, 0.13, -2.77], ["O", -3.35, 1.23, -0.89]], "0": [["O", -0.89, 1.8, -0.75], ["O", -1.4, -1.04, 1.36], ["O", 1.15, -1.44, -1.28], ["O", 1.82, 1.06, -0.78], ["O", -1.6, -1.05, -1.27], ["O", 1.3, -1.38, 1.35], ["O", 0.7, 1.11, 1.94], ["O", -1.96, 1.64, 1.81], ["Hf", 2.33, -0.01, -2.49], ["Hf", -0.3, -2.34, -2.48], ["O", 0.58, 1.01, -3.24], ["Hf", -2.59, -2.36, 0.05], ["Hf", -0.32, -2.36, 2.58], ["O", -0.83, -3.36, -0.67], ["Hf", 2.36, -0.1, 2.62], ["Hf", 2.65, -2.33, 0.03]], "-1": [["O", -0.88, 1.78, -0.79], ["O", -1.42, -1.07, 1.3], ["O", 1.84, 1.03, -0.81], ["O", 0.6, 1.0, 1.93], ["O", 1.13, -1.45, -1.33], ["O", 1.3, -1.42, 1.3], ["O", -1.62, -1.07, -1.32], ["O", -2.04, 1.64, 1.76], ["Hf", 2.3, -0.02, 2.53], ["Hf", 2.3, -0.02, -2.54], ["Hf", -0.31, -2.36, -2.53], ["O", 0.56, 0.99, -3.28], ["Hf", -0.32, -2.37, 2.52], ["Hf", -2.6, -2.37, 0.0], ["Hf", 2.64, -2.35, -0.02], ["O", -0.84, -3.37, -0.73]]}}}, "notes": {"on all the methods": ["Charges from +1 to −1 were calculated, in a supercell of 96 atoms whose images lie 10.5 Å apart. There, at one mean-value k-point, away from Γ, VASP relaxed 59 defect structures with PBEsol, and then, with r²SCAN, the best at each charge that the defect held. A relaxation stops, often at its first step in the second functional, once it is predicted to gain under 4 meV more in the first or 8 meV in the second (16 after its first step), and that gain is counted. One that runs out of steps may have up to 50 meV left. The size correction (after Kumagai and Oba) uses a static permittivity of 19 to 24 by axis. Of the structures in PBEsol, 16 began from random distortions, at charges of +1 and −1, and eleven of these came to no usable end. Where PBEsol left other forms near the best there, the lowest few were relaxed in r²SCAN too. Last, at +1, 16 in PBEsol began with two of the host's O atoms joined. That stage found no clearly lower state that is counted.", "The 4f electrons of Er are held in the core, so any band edge, level or trapping that they would bring is left out.", "This Er has no valence electron left to give once the defect's charge is −1, so at +1 the further holes are on the host's atoms.", "Only the nearest neighbours are listed, so longer bonds may be left out.", "Every value leaves out spin–orbit coupling, which in r²SCAN narrows the host's gap by 0.05 eV (1%).", "The host was relaxed with its symmetry kept. On a coarser k-mesh that both codes took, VASP's gap with the supercell's PAW files differs from our DFT code's in HSE06 by −0.092 eV (−1.5%), and in DD-RSH-CAM by −0.169 eV (−2.4%). The conduction-band bottom is set by our DFT code's gap, so depths below it from VASP's cells would change by as much against VASP's own.", "DD-RSH-CAM's share of exact exchange comes from the electronic permittivity in r²SCAN, and wasn't made self-consistent. Fitted to the screening in the random-phase approximation on r²SCAN's bands, its inverse range is 1.53 Å⁻¹.", "The search can still miss a lower structure. In 91 settled defects of a random sample, twelve further random starting structures at each charge that they held lowered the least energy at some Fermi level by over 0.1 eV in 11, in r²SCAN's first supercell. The median of those falls was 0.4 eV (17% of the gap), and the largest 1.9 eV. Counting unstable charges too, 27 of 424 states fell by over 0.1 eV. This record's values include no such further random structures.", "To scale any error here, 0.1 eV is 1.6% of this crystal's gap in HSE06. The tests and other runs of ours that the methods' notes cite mostly used earlier builds of the programs."], "on r²SCAN": ["Aligned by the mean electrostatic potential, HSE06's valence-band top lies 0.73 eV below r²SCAN's, and its conduction-band bottom 0.46 eV above r²SCAN's, whose gap is 4.90 eV with the supercell's settings. Unless it is said below, a deep level stays put while those edges move, so its depth changes by that edge's shift.", "With r²SCAN, VASP also relaxed the states that are stable or nearly so in a larger supercell, of 192 atoms whose images lie 14.3 Å apart, and corrected them likewise. That changed their energies by −0.01 eV at +1, 0.00 eV at 0 with the hole trapped, +0.01 eV at 0 with the hole trapped in another way and −0.01 eV at −1. The results include those changes, while the structures and the relaxation that follows a capture are the first cell's. Any other charge takes the change of the nearest one that was repeated without a trapped carrier. Counting from the valence-band top, the first cell alone gave (+1/0) unsettled at 0.41 eV; (0/−1) at 0.82 eV.", "The level (+1/0) isn't settled, since if the localised hole comes out too deep, it comes out too near the valence band. The crossing (+1/−1) doesn't depend on that, and lies 0.62 eV above the valence-band top. At the level (0/−1) the hole is localised on a single O (one with 1 Er and 2 Hf neighbours). Its energy is taken from the orbital that it empties, in the distorted cell with that orbital filled, since r²SCAN would spread it out, and moves with the valence-band top from r²SCAN to HSE06.", "At a charge of −1, it has 7 O at 2.14 to 2.34 Å, where Hf had 7 O at 2.03 to 2.24 Å. At a charge of +1, it has 7 O at 2.09 to 2.34 Å, where Hf had 7 O at 2.03 to 2.24 Å, and lies 0.3 Å off the site, and one O atom has moved 0.9 Å off its site, and two O have formed a bond of 1.51 Å. At a charge of 0 the defect has the localised hole. 55% of its orbital is on one O, with 22% on another O nearby. The first O's 2 bonds to Hf, of 1.99 to 2.07 Å, lengthen by 0.09 Å, and its bond to Er, of 2.25 Å, lengthens by 0.08 Å.", "At a charge of 0 the defect can capture an electron from the conduction-band bottom, which frees 5.28 eV. The atoms then move, by 2.8 amu^½ Å in mass-weighted distance, and give 1.09 eV to phonons, so the emission peaks at 4.19 eV. Of that relaxation, 0.30 eV is the correction for the cell's size, mostly for the ions' polarisation beyond it. The motion and its forces are only those within the cell. By the forces that set off that motion, the phonons' mean energy is 51 meV, and so the Huang–Rhys factor is 21. That makes the band 0.56 eV wide at half its height in the cold, and 0.64 eV at 300 K. The two states' parabolas cross 4.0 eV up, which is the classical barrier to capture without light. Any error in HSE06's gap passes into these energies. Stiff modes rule the phonons' mean energy, so the Huang–Rhys factor is a lower bound. This isn't the light of a transition within Er's own d or f shells, which wasn't calculated. The electron is taken from its band's edge, though by this method it first traps itself in this crystal, by 0.36 eV, which would lower the zero-phonon line by as much. In our tests of an earlier version of this method in GaN, emission peaks were 0.15 to 0.9 eV too low, or 4 to 26% of its gap.", "By this method a hole also traps itself in the perfect crystal, by 0.57 eV, so no more than the rest of its depth binds it to the defect.", "These numbers aren't settled, and are only for information. Counted from the valence-band top, the runs put the level (+1/0) at 0.42 eV.", "O₂ is taken as no richer than at 1000 K and 1 bar, and all else is at 0 K. With the Fermi level less than 3.46 eV below the conduction-band bottom its energy is below zero, so it would form until it had pushed the Fermi level back.", "The charge 0 is stable by only 0.19 eV, which is within this method's error, so it may not be stable at all. HSE06 often makes so wide a gap too narrow, by a few tenths of an eV or, in the widest, by over 2 eV, so levels may lie further from one edge or both than is given, and one just inside the true gap may be missed. The edges' error also passes into the formation energies of charged states, and of those with a shallow or localised carrier.", "The search didn't go past a charge of +1, at which two O are bonded to each other. Such a state can often take a further hole, so a higher charge may be stable.", "The chemical potentials rest on energies at 0 K in r²SCAN, by our DFT code, of the elements, the host and any competing phases, each relaxed within its symmetry and searched for lower magnetic states in small cells. Those phases were picked from lists of known and predicted crystals by earlier calculations and learned potentials' estimates, so one may have been missed. Unmeasured cells that seem to be only the host with a little of the guest weren't counted.", "The potentials depend on a compound of which our lists have no measured structure. If it isn't really so stable, the defect would usually cost less.", "In our DFT code's runs too the 4f electrons of Er were held in the core, which can put a potential that is counted from the metal some tenths of an eV off.", "Between the charges +1 and −1 this Er's Bader charge changes by only 0.02 e, so the carriers that make that difference probably lie mostly on the host's atoms."], "on HSE06": ["Our DFT code then relaxed the perfect cell and three of the defect's structures in HSE06, on the same lattice. The perfect cell's atoms moved by up to 0.01 Å, which gained 0.01 eV, and the defect's structures were given the same moves beforehand. The valence-band top and the gap of 6.09 eV are HSE06's by our DFT code for the crystal's own cell, whose atoms were relaxed likewise, but on a k-mesh and with its symmetry kept. That widened the gap by 0.01 eV.", "At each structure's end our DFT code searched for a lower electronic state, with the net spin free. The atoms were held in that search, so it can miss a state that is lower only once they have moved. For the states that count it found none more than 0.03 eV lower.", "With r²SCAN, VASP also relaxed the states that are stable or nearly so in a larger supercell, of 192 atoms whose images lie 14.3 Å apart, and corrected them likewise. That changed their energies by −0.01 eV at +1, 0.00 eV at 0 and −0.01 eV at −1. HSE06 wasn't run in that cell, and its energies at those charges are given the same changes. Any other charge takes the change of the nearest one that was repeated without a trapped carrier. Where its own hole is spread and not trapped, that state takes the change of the one without it.", "As the Fermi level rises through the gap, the defect's charge goes from +1 to −1. (+1/−1) lies 0.75 eV above the valence-band top and 5.34 eV below the conduction-band bottom. It takes more than one electron at once (negative U), and there the charge 0 lies 0.18 eV higher.", "Counting from the valence-band top, the study from r²SCAN's energies, in HSE06's gap of 6.08 eV on r²SCAN's structure, has (+1/0) unsettled at 0.42 eV; (0/−1) at 0.81 eV. That study's energy at a charge of 0 isn't plain r²SCAN's, whose self-interaction tends to spread a carrier. The trapped hole's energy is taken from its orbital, as calculated in the same structure without that carrier.", "At a charge of −1, it has 7 O at 2.15 to 2.34 Å, where Hf had 7 O at 2.03 to 2.24 Å.", "The defect's own relaxation in HSE06 gained 0.05 eV at +1, 0.01 eV at 0 and 0.01 eV at −1. With self-interaction taken out, the study in r²SCAN traps a hole 0.81 eV from the valence-band top, at a charge of 0. Methods can differ by half an eV or more on such a carrier, even on one structure.", "The following capture's numbers are only for information, and aren't settled, since one of its two states isn't counted as stable. At a charge of 0 the defect can capture an electron from the conduction-band bottom, which frees 5.52 eV. The atoms then move, by 3.1 amu^½ Å in mass-weighted distance, and give 1.31 eV to phonons, so the emission peaks at 4.21 eV. Of that relaxation, 0.31 eV is the correction for the cell's size, mostly for the ions' polarisation beyond it. The motion and its forces are only those within the cell. By the forces that set off that motion, the phonons' mean energy is 52 meV, and so the Huang–Rhys factor is 25. That makes the band 0.61 eV wide at half its height in the cold, and 0.70 eV at 300 K. The two states' parabolas cross 3.4 eV up, which is the classical barrier to capture without light. Any error in HSE06's gap passes into these energies. This capture is at the level (0/−1), 0.57 eV above the valence-band top and 5.52 eV below the conduction-band bottom. That isn't among the levels above, since the state at a charge of 0 misses being stable by 0.18 eV where it comes nearest. In that state, with one unpaired electron and 63% of the atoms' spin on one O, it has 7 O at 2.14 to 2.36 Å, where Hf had 7 O at 2.03 to 2.24 Å.", "HSE06 often makes so wide a gap too narrow, by a few tenths of an eV or, in the widest, by over 2 eV, so levels may lie further from one edge or both than is given, and one just inside the true gap may be missed.", "The search didn't go past a charge of +1, at which two O are bonded to each other. Such a state can often take a further hole, so a higher charge may be stable."], "on DD-RSH-CAM": ["Our DFT code then relaxed the perfect cell and three of the defect's structures in DD-RSH-CAM, on the same lattice. The perfect cell's atoms moved by up to 0.01 Å, which gained 0.03 eV, and the defect's structures were given the same moves beforehand. The valence-band top and the gap of 7.12 eV are DD-RSH-CAM's by our DFT code for the crystal's own cell, whose atoms were relaxed likewise, but on a k-mesh and with its symmetry kept. That widened the gap by 0.03 eV. DD-RSH-CAM's share of exact exchange falls from 100% at short range to 21% at long range, which is the inverse of the crystal's electronic permittivity, and is half way between at 0.3 Å. Where a band edge is made of d levels whose shell isn't full, DD-RSH-CAM's gap can be far too wide: by 1 to 3 eV in the monoxides from MnO to NiO (Liu et al., 2020, J. Phys.: Condens. Matter 32, 015502). In our tests it is 0.7 eV too wide in TiO₂, whose shell is empty, and in LiCoO₂, whose cobalt has no moment, it is 6.5 eV where HSE06 gives 4.2.", "At each structure's end our DFT code searched for a lower electronic state, with the net spin free. The atoms were held in that search, so it can miss a state that is lower only once they have moved. For the states that count it found none more than 0.03 eV lower.", "With r²SCAN, VASP also relaxed the states that are stable or nearly so in a larger supercell, of 192 atoms whose images lie 14.3 Å apart, and corrected them likewise. That changed their energies by −0.01 eV at +1, 0.00 eV at 0 and −0.01 eV at −1. DD-RSH-CAM wasn't run in that cell, and its energies at those charges are given the same changes. Any other charge takes the change of the nearest one that was repeated without a trapped carrier. Where its own hole is spread and not trapped, that state takes the change of the one without it.", "As the Fermi level rises through the gap, the defect's charge goes from +1 to −1. (+1/−1) lies 1.45 eV above the valence-band top and 5.67 eV below the conduction-band bottom. It takes more than one electron at once, but there the charge 0 lies 0.07 eV higher, so near that a negative U isn't shown.", "Counting from the valence-band top, the study from r²SCAN's energies, in HSE06's gap of 6.1 eV, has (+1/0) unsettled at 0.42 eV; (0/−1) at 0.81 eV. That puts (0/−1) 5.28 eV below HSE06's conduction-band bottom. That study's energy at a charge of 0 isn't plain r²SCAN's, whose self-interaction tends to spread a carrier. The trapped hole's energy is taken from its orbital, as calculated in the same structure without that carrier.", "At a charge of −1, it has 7 O at 2.15 to 2.35 Å, where Hf had 7 O at 2.03 to 2.25 Å. At a charge of +1, it has 7 O at 2.10 to 2.36 Å, where Hf had 7 O at 2.03 to 2.25 Å, and lies 0.3 Å off the site, and one O atom has moved 1.0 Å off its site, and two O have formed a bond of 1.44 Å.", "The defect's own relaxation in DD-RSH-CAM gained 0.08 eV at +1, 0.06 eV at 0 and 0.02 eV at −1. With self-interaction taken out, the study in r²SCAN traps a hole 0.81 eV from the valence-band top, at a charge of 0. Methods can differ by half an eV or more on such a carrier, even on one structure.", "The following capture's numbers are only for information, and aren't settled, since one of its two states isn't counted as stable. At a charge of 0 the defect can capture an electron from the conduction-band bottom, which frees 5.74 eV. The atoms then move, by 3.4 amu^½ Å in mass-weighted distance, and give 1.39 eV to phonons, so the emission peaks at 4.35 eV. Of that relaxation, 0.31 eV is the correction for the cell's size, mostly for the ions' polarisation beyond it. The motion and its forces are only those within the cell. By the forces that set off that motion, the phonons' mean energy is 51 meV, and so the Huang–Rhys factor is 27. That makes the band 0.63 eV wide at half its height in the cold, and 0.72 eV at 300 K. The two states' parabolas cross 3.4 eV up, which is the classical barrier to capture without light. Any error in DD-RSH-CAM's gap passes into these energies. This capture is at the level (0/−1), 1.38 eV above the valence-band top and 5.74 eV below the conduction-band bottom. That isn't among the levels above, since the state at a charge of 0 misses being stable by 0.07 eV where it comes nearest. In that state, with one unpaired electron and 77% of the atoms' spin on one O, it has 7 O at 2.15 to 2.37 Å, where Hf had 7 O at 2.03 to 2.25 Å."]}, "run_times": ["HSE06 single point, with a search for lower states, in our DFT code (96 atoms): 877 s on 8 vCPUs (AMD EPYC).", "HSE06 relaxation, with a search for lower states, in our DFT code (96 atoms): 593 s on 8 vCPUs (AMD EPYC).", "HSE06 band edges of the host in our DFT code (12 atoms): 23 s on 16 vCPUs (AMD EPYC).", "HSE06 relaxation of the host's own cell in our DFT code (12 atoms): 108 s on 8 vCPUs (Intel Xeon).", "HSE06 band edges of the host in our DFT code (12 atoms): 85 s on 8 vCPUs (Intel Xeon).", "HSE06 relaxation, with a search for lower states, in our DFT code, 3 runs (96 atoms): 23 to 30 s each on one H200.", "DD-RSH-CAM single point, with a search for lower states, in our DFT code (96 atoms): 1,168 s on 8 vCPUs (AMD EPYC).", "DD-RSH-CAM relaxation, with a search for lower states, in our DFT code (96 atoms): 1,048 s on 8 vCPUs (AMD EPYC).", "DD-RSH-CAM band edges of the host in our DFT code (12 atoms): 36 s on 16 vCPUs (AMD EPYC).", "DD-RSH-CAM relaxation of the host's own cell in our DFT code (12 atoms): 129 s on 8 vCPUs (AMD EPYC).", "DD-RSH-CAM band edges of the host in our DFT code (12 atoms): 186 s on 8 vCPUs (Intel Xeon).", "DD-RSH-CAM relaxation, with a search for lower states, in our DFT code, 3 runs (96 atoms): 38 to 51 s each on one H200.", "HSE06 single point, with a search for lower states, in our DFT code (96 atoms): 11 s on one H200.", "DD-RSH-CAM single point, with a search for lower states, in our DFT code (96 atoms): 15 s on one H200.", "HSE06 single point of a reference in our DFT code, 2 runs (2 atoms): 30 to 61 s each on 8 vCPUs (AMD EPYC).", "r²SCAN single point, with a search for lower states, in our DFT code, 4 runs (96 atoms): 81 to 124 s each on 8 vCPUs (AMD EPYC, Intel Xeon).", "r²SCAN single point of a reference in our DFT code, 2 runs (2 atoms): 5 to 7 s each on 8 vCPUs (AMD EPYC)."]}